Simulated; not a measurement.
{"formula": "K2ZrH6", "space_group": "Ama2", "property": "refractive index and optical absorption", "method": {"name": "r²SCAN by independent particles, moved to HSE06's gap, without excitons, local fields, phonons or spin–orbit coupling", "program": "dft", "known_error": "In our tests on 54 crystals with direct gaps over 1.2 eV, it missed the refractive index measured below the gap by 3% on average, while Abbe numbers were about a quarter too high, and absorption near the edge was often only half the measured."}, "notes": ["Coordinates of k are in the reciprocal axes of the conventional cell.", "The remaining notes are on the crystal's structure and ground state.", "The gap in r²SCAN is typically 20 to 30% too narrow, by our tests."], "caution": "The crystal's structure or ground state is in some doubt; see the notes after the results.", "structure": {"cell": {"a": 6.399, "b": 11.488, "c": 6.448}, "sites": [["K", "8c", 0.0034, 0.163, 0], ["Zr", "4b", 0.25, 0.4611, 0.0308], ["H", "4a", 0, 0, 0.3154], ["H", "4b", 0.25, 0.3155, 0.1827], ["H", "4b", 0.25, 0.3284, 0.8329], ["H", "4b", 0.25, 0.4866, 0.3325], ["H", "8c", 0.0518, 0.0941, 0.5938]], "relaxed_in": "r²SCAN", "starting_structure": "a guess, made by putting other elements into another crystal's structure, and relaxing or resizing it with learned potentials"}, "values": {"refractive_index_at_long_wavelengths": 1.88, "electronic_permittivity": 3.54, "refractive_index_at_589_nm": 1.94, "refractive_index_at_589_nm_by_polarisation": {"along a": 2.01, "along b": 1.9, "along c": 1.91}, "birefringence_at_long_wavelengths": 0.094, "birefringence_at_589_nm": 0.114, "abbe_number": 20, "onset_of_direct_absorption_at_1_per_μm_eV": 4.34, "onset_above_band_gap_eV": 0.07, "onset_of_direct_absorption_at_10_per_μm_eV": 4.61, "direct_absorption_at_589_nm_per_μm": 0, "efficiency_of_an_ideal_solar_cell_0.5_μm_thick_by_direct_absorption_percent": 0.0}, "ground_state": {"method": "r²SCAN", "program": "dft", "energy_above_hull_meV_per_atom": 9, "magnetic_order": "none"}, "notes_on_the_results": {"notes": ["Every transition is moved up by 0.65 eV, which makes the least direct gap 4.32 eV, as in HSE06. The band gap in HSE06 is 4.26 eV, and without phonons nothing is absorbed between the two.", "The transition across r²SCAN's least direct gap, at the zone-boundary point k = (0, 1, 0), is weak: its Kane energy 2|p|²/m is 0.29 eV, as a mean over polarisations (0.00 along a, 0.00 along b and 0.86 along c). The first transition at that point whose mean Kane energy is 1 eV or more lies 0.41 eV higher.", "Some polarisation reaches 1 per μm at 4.32 eV, and at 4.59 eV all of them do, a spread of 0.26 eV. By axis, it is first reached at 4.59 eV along a, 4.33 eV along b and 4.32 eV along c.", "Up to 11 eV, the mean ε₂, smoothed by 0.1 eV, has peaks of 4.3 at 5.6 eV and 5.3 at 6.5 eV.", "The onsets share the error of HSE06's gap. In our tests on crystals other than halides to which it gave 4 to 6 eV, HSE06 missed 14 measured band gaps by 0.4 eV on average, nearly always too narrow, and 28 edges of absorption by as much, either way.", "The remaining notes are on the crystal's structure and ground state.", "The crystal's relaxation began in space group Cc with 18 atoms in the primitive cell, and ended within 0.03 Å of the higher symmetry of space group Ama2.", "The crystal lies 9 meV per atom above another structure of this formula, one from our own calculations in space group P-62m."]}, "run_times": {"this_property": ["HSE06 single point with band energies (18 atoms, 3×3×3 k-mesh, bands at 5 k-points): 28 s on 16 vCPUs (Intel Xeon).", "r²SCAN single point with independent-particle optics (18 atoms, 72 k-points, 36-point k-mesh for the optics, 99 bands, k·p interpolation between the k-points): 46 s on 4 vCPUs (Intel Xeon).", "r²SCAN single point with independent-particle optics (18 atoms, 72 k-points, 1 k-point for the optics, 41 empty bands): 18 s on 4 vCPUs (Intel Xeon).", "Together these used 12 vCPU-minutes."]}}